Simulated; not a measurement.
{"formula": "LiGaTe2", "space_group": "I-42d", "property": "an insulator's quasiparticle gap, as photoemission measures it", "method": {"name": "G₀W₀, starting from the crystal as relaxed in r²SCAN+rVV10", "program": "dft", "settings": {"start": "HSE06"}, "as_run": ["G₀W₀ from HSE06, by the DFT code, on the structure that r²SCAN+rVV10 relaxed in the DFT code, with the screening's full dependence on frequency and without spin–orbit coupling or phonons."], "by_quantity": ["band gap, least direct gap: G₀W₀ from HSE06"], "in_general": "One step of many-body perturbation theory corrects a starting functional's band edges for screened exchange and correlation. Excitons, phonons and spin–orbit coupling, which usually lower absorption edges, are left out. Started from r²SCAN it averaged 0.1 eV above 24 simple solids' measured gaps, and started from HSE06 0.3, scattering by 0.2. From r²SCAN, shallow filled d levels left gaps too narrow, by 1.4 eV in CuCl and 0.5 in ZnO, probably partly because our basis is incomplete. The DFT code calculates the quasiparticle levels. Our own scripts extrapolate them in plane waves and k-points, interpolate the corrections onto the crystal's denser bands, and for heavy atoms may estimate spin–orbit coupling from its effect in r²SCAN."}, "notes": ["G₀W₀ from HSE06, by the DFT code, on the structure that r²SCAN+rVV10 relaxed in the DFT code, with the screening's full dependence on frequency and without spin–orbit coupling or phonons."], "values": {"band_gap_by_G₀W₀_from_HSE06_in_eV": 3.1, "least_direct_gap_by_G₀W₀_from_HSE06_in_eV": 3.18, "excess_of_the_least_direct_gap_over_the_band_gap_by_G₀W₀_from_HSE06_in_eV": 0.08}, "structure": {"cell": {"a": 6.335, "c": 11.754}, "sites": [["Li", "4a", 0, 0, 0], ["Ga", "4b", 0, 0, 0.5], ["Te", "8d", 0.2654, 0.25, 0.125]], "relaxed_in": "r²SCAN+rVV10", "starting_structure": "a calculated one from the Materials Project"}, "notes_on_the_results": {"notes": ["Band gap by G₀W₀: 3.10 eV, indirect, from Γ to the zone-boundary point k = (0, 0, 1). The least direct gap is 3.18 eV, at Γ. Here k is in the reciprocal axes of the conventional cell.", "In HSE06, G₀W₀'s two edge states lie 2.50 eV apart. With bare exact exchange in place of HSE06's exchange and correlation they would lie 7.4 eV apart, so screening takes back 4.3 eV. The quasiparticles' weights Z are 0.79 at the top and 0.80 at the bottom.", "Convergence: 32 k-points, with the screening and the empty bands cut off at 100 eV, give an unconverged 3.01 eV. Extrapolating the mesh, from 16 and 32 points, changes that by +0.01 eV. Extrapolating the basis, by runs with harder PAW files and cutoffs of up to 260 eV on a coarser mesh, from r²SCAN, and by a remainder that is fitted to higher cutoffs in small cells, changes it by +0.08 eV. The numerical error is about ±0.05 eV, mostly from the basis.", "Spin–orbit coupling narrows r²SCAN's gap by 0.22 eV."], "on_the_method": {"caveats": ["The numerical error is about ±0.05 eV, mostly from the basis."], "uncertainty_of_the_calculation": {"band gap": "0.05 eV"}}}, "run_times": {"this_calculation": ["G₀W₀@HSE06 quasiparticle energies with their ground state (8 atoms, 16 k-points, 583 bands, 100 eV screening cutoff): 50 s on 4 vCPUs (AMD EPYC).", "G₀W₀@HSE06 quasiparticle energies with their ground state (8 atoms, 32 k-points, 583 bands, 100 eV screening cutoff): 40 s on 16 vCPUs (AMD EPYC).", "G₀W₀@r²SCAN quasiparticle energies with their ground state, 3 runs (8 atoms, 4 k-points): from 7 s (583 bands, 100 eV screening cutoff) to 33 s (1,191 bands, 165 eV screening cutoff) on 4 vCPUs (AMD EPYC), summing to 58 s.", "G₀W₀@r²SCAN quasiparticle energies with their ground state (8 atoms, 4 k-points, 2,301 bands, 260 eV screening cutoff): 44 s on 16 vCPUs (AMD EPYC).", "r²SCAN+rVV10 single point with band energies (8 atoms, 36 k-points, bands at 5 k-points): 6 s on 4 vCPUs (Intel Xeon 6975P-C).", "r²SCAN single point, 2 runs (8 atoms): 9 s (36 k-points) and 10 s (200 k-points) on 4 vCPUs.", "r²SCAN single point with band energies, 3 runs (8 atoms, 36 k-points): from 6 s (bands at 2 k-points) to 13 s (bands at 49 k-points) on 4 vCPUs, summing to 29 s.", "r²SCAN+SOC single point with band energies (8 atoms, 36 k-points, with a search for the band edges over many further k-points): 4 s on one H100 GPU.", "Together these used 33 vCPU-minutes and 4 s of an H100."]}}